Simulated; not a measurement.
{"series": "Ions by the loss of X from ZrCl3X, in the gas", "what_changes": "the ligand X", "about": "These values are gathered from the members' own records, and the series may have further members that aren't given here. A pair of members is compared in the methods that have both. The methods disagree on it if two put it in opposite orders, each by more than any stated margin, and it's otherwise too close to tell if one is within that margin. Signs are counted likewise. A percentage is null where the mean size is within the margin. Agreement between methods doesn't show that they're right.", "quantities": [{"quantity": "the threshold at 0 K of dissociative attachment, with the electron on what is lost, in eV", "methods_and_checks": ["A threshold is the least energy that an electron has to bring for the parts at rest, with no barrier or resonance calculated, and a negative one means that the step gives out energy. Single points in PySCF, in a triple-zeta basis with diffuse functions (quadruple zeta for CCSD(T)), on ωB97X-D3(BJ) structures, with a shared spin–orbit shift and, unless the value is vertical, zero-point energy. A member may never have been made. Each ion has the lowest form that any start reached. Other isomers weren't searched for, and may lie lower. Thresholds of attachment aren't checked against measurements."], "members": [{"member": "e⁻ + ZrCpCl3 → ZrCl3 + Cp⁻ (X = Cp)", "ωB97M-V": 2.44, "PBE0-D3(BJ)": 2.44, "r²SCAN-D4": 2.35, "B2GP-PLYP-D3(BJ)": 2.6}, {"member": "e⁻ + Zr(allyl)Cl3 → ZrCl3 + allyl⁻ (X = allyl, allyl)", "ωB97M-V": 2.24, "PBE0-D3(BJ)": 2.28, "r²SCAN-D4": 2.23, "B2GP-PLYP-D3(BJ)": 2.38, "CCSD(T)": 2.31}, {"member": "e⁻ + ZrHCl3 → ZrCl3 + H⁻ (X = H)", "ωB97M-V": 2.15, "PBE0-D3(BJ)": 2.21, "r²SCAN-D4": 2.17, "B2GP-PLYP-D3(BJ)": 2.35, "CCSD(T)": 2.21}, {"member": "e⁻ + ZrMeCl3 → ZrCl3 + CH3⁻ (X = Me)", "ωB97M-V": 2.95, "PBE0-D3(BJ)": 3.02, "r²SCAN-D4": 2.98, "B2GP-PLYP-D3(BJ)": 3.04, "CCSD(T)": 2.94}, {"member": "e⁻ + ZrEtCl3 → ZrCl3 + C2H5⁻ (X = Et)", "ωB97M-V": 3.04, "PBE0-D3(BJ)": 3.14, "r²SCAN-D4": 3.08, "B2GP-PLYP-D3(BJ)": 3.19, "CCSD(T)": 3.07}, {"member": "e⁻ + Zr(iPr)Cl3 → ZrCl3 + iPr⁻ (X = iPr, isopropyl)", "ωB97M-V": 2.94, "PBE0-D3(BJ)": 3.0, "r²SCAN-D4": 2.91, "B2GP-PLYP-D3(BJ)": 3.09, "CCSD(T)": 2.98}, {"member": "e⁻ + Zr(tBu)Cl3 → ZrCl3 + tBu⁻ (X = tBu, tert-butyl)", "ωB97M-V": 2.75, "PBE0-D3(BJ)": 2.78, "r²SCAN-D4": 2.66, "B2GP-PLYP-D3(BJ)": 2.89}, {"member": "e⁻ + Zr(CH2tBu)Cl3 → ZrCl3 + CH2tBu⁻ (X = CH2tBu, neopentyl)", "ωB97M-V": 2.78, "PBE0-D3(BJ)": 2.87, "r²SCAN-D4": 2.76, "B2GP-PLYP-D3(BJ)": 2.93}, {"member": "e⁻ + Zr(CH2SiMe3)Cl3 → ZrCl3 + CH2SiMe3⁻ (X = CH2SiMe3, trimethylsilylmethyl)", "ωB97M-V": 2.3, "PBE0-D3(BJ)": 2.41, "r²SCAN-D4": 2.33, "B2GP-PLYP-D3(BJ)": 2.47}, {"member": "e⁻ + Zr(CH2Ph)Cl3 → ZrCl3 + CH2Ph⁻ (X = CH2Ph, benzyl)", "note": "Zr(CH2Ph)Cl3 has 1 further Zr–C contact at a bonding distance (2.49 Å).", "ωB97M-V": 1.84, "PBE0-D3(BJ)": 1.82, "r²SCAN-D4": 1.75, "B2GP-PLYP-D3(BJ)": 2.03}, {"member": "e⁻ + Zr(CF3)Cl3 → ZrCl3 + CF3⁻ (X = CF3, trifluoromethyl)", "ωB97M-V": 0.99, "PBE0-D3(BJ)": 1.16, "r²SCAN-D4": 1.15, "B2GP-PLYP-D3(BJ)": 1.13}, {"member": "e⁻ + Zr(vinyl)Cl3 → ZrCl3 + C2H3⁻ (X = vinyl, vinyl)", "note": "Zr(vinyl)Cl3 has 1 further Zr–C contact at a bonding distance (2.60 Å).", "ωB97M-V": 2.69, "PBE0-D3(BJ)": 2.79, "r²SCAN-D4": 2.76, "B2GP-PLYP-D3(BJ)": 2.86, "CCSD(T)": 2.73}, {"member": "e⁻ + ZrPhCl3 → ZrCl3 + Ph⁻ (X = Ph)", "ωB97M-V": 2.29, "PBE0-D3(BJ)": 2.45, "r²SCAN-D4": 2.4, "B2GP-PLYP-D3(BJ)": 2.54}, {"member": "e⁻ + Zr(SiH3)Cl3 → ZrCl3 + SiH3⁻ (X = SiH3, silyl)", "ωB97M-V": 0.89, "PBE0-D3(BJ)": 1.0, "r²SCAN-D4": 0.96, "B2GP-PLYP-D3(BJ)": 1.17, "CCSD(T)": 0.99}, {"member": "e⁻ + Zr(SiMe3)Cl3 → ZrCl3 + SiMe3⁻ (X = SiMe3, trimethylsilyl)", "ωB97M-V": 1.51, "PBE0-D3(BJ)": 1.66, "r²SCAN-D4": 1.58, "B2GP-PLYP-D3(BJ)": 1.76}, {"member": "e⁻ + Zr(SiCl3)Cl3 → ZrCl3 + SiCl3⁻ (X = SiCl3, trichlorosilyl)", "ωB97M-V": -0.57, "PBE0-D3(BJ)": -0.37, "r²SCAN-D4": -0.38, "B2GP-PLYP-D3(BJ)": -0.27}, {"member": "e⁻ + Zr(GeH3)Cl3 → ZrCl3 + GeH3⁻ (X = GeH3, germyl)", "ωB97M-V": 0.64, "PBE0-D3(BJ)": 0.74, "r²SCAN-D4": 0.7, "B2GP-PLYP-D3(BJ)": 0.95, "CCSD(T)": 0.76}, {"member": "e⁻ + ZrFCl3 → ZrCl3 + F⁻ (X = F)", "ωB97M-V": 3.14, "PBE0-D3(BJ)": 3.15, "r²SCAN-D4": 3.24, "B2GP-PLYP-D3(BJ)": 3.14, "CCSD(T)": 3.18}, {"member": "e⁻ + ZrCl4 → ZrCl3 + Cl⁻ (X = Cl)", "ωB97M-V": 1.27, "PBE0-D3(BJ)": 1.34, "r²SCAN-D4": 1.37, "B2GP-PLYP-D3(BJ)": 1.43, "CCSD(T)": 1.36}, {"member": "e⁻ + ZrCl3Br → ZrCl3 + Br⁻ (X = Br)", "ωB97M-V": 0.86, "PBE0-D3(BJ)": 0.94, "r²SCAN-D4": 0.97, "B2GP-PLYP-D3(BJ)": 1.08, "CCSD(T)": 0.94}, {"member": "e⁻ + ZrCl3I → ZrCl3 + I⁻ (X = I)", "ωB97M-V": 0.32, "PBE0-D3(BJ)": 0.44, "r²SCAN-D4": 0.44, "B2GP-PLYP-D3(BJ)": 0.64, "CCSD(T)": 0.43}, {"member": "e⁻ + ZrCl3(NCO) → ZrCl3 + NCO⁻ (X = NCO, isocyanato)", "ωB97M-V": 1.48, "PBE0-D3(BJ)": 1.58, "r²SCAN-D4": 1.62, "B2GP-PLYP-D3(BJ)": 1.61, "CCSD(T)": 1.48}, {"member": "e⁻ + ZrCl3(NH2) → ZrCl3 + NH2⁻ (X = NH2, amido)", "ωB97M-V": 3.56, "PBE0-D3(BJ)": 3.62, "r²SCAN-D4": 3.59, "B2GP-PLYP-D3(BJ)": 3.63, "CCSD(T)": 3.55}, {"member": "e⁻ + ZrCl3(NHMe) → ZrCl3 + NHMe⁻ (X = NHMe, methylamido)", "ωB97M-V": 3.62, "PBE0-D3(BJ)": 3.67, "r²SCAN-D4": 3.63, "B2GP-PLYP-D3(BJ)": 3.77, "CCSD(T)": 3.67}, {"member": "e⁻ + ZrCl3(NHtBu) → ZrCl3 + NHtBu⁻ (X = NHtBu, tert-butylamido)", "ωB97M-V": 3.41, "PBE0-D3(BJ)": 3.47, "r²SCAN-D4": 3.37, "B2GP-PLYP-D3(BJ)": 3.58}, {"member": "e⁻ + ZrCl3(NMe2) → ZrCl3 + NMe2⁻ (X = NMe2, dimethylamido)", "ωB97M-V": 3.35, "PBE0-D3(BJ)": 3.37, "r²SCAN-D4": 3.29, "B2GP-PLYP-D3(BJ)": 3.54, "CCSD(T)": 3.48}, {"member": "e⁻ + ZrCl3(NEtMe) → ZrCl3 + NEtMe⁻ (X = NEtMe, ethylmethylamido)", "ωB97M-V": 3.27, "PBE0-D3(BJ)": 3.28, "r²SCAN-D4": 3.2, "B2GP-PLYP-D3(BJ)": 3.46}, {"member": "e⁻ + ZrCl3(NEt2) → ZrCl3 + NEt2⁻ (X = NEt2, diethylamido)", "ωB97M-V": 3.18, "PBE0-D3(BJ)": 3.2, "r²SCAN-D4": 3.1, "B2GP-PLYP-D3(BJ)": 3.38}, {"member": "e⁻ + ZrCl3(NiPr2) → ZrCl3 + NiPr2⁻ (X = NiPr2, diisopropylamido)", "ωB97M-V": 3.21, "PBE0-D3(BJ)": 3.24, "r²SCAN-D4": 3.11, "B2GP-PLYP-D3(BJ)": 3.43}, {"member": "e⁻ + ZrCl3(NC4H8) → ZrCl3 + NC4H8⁻ (X = NC4H8, pyrrolidino)", "ωB97M-V": 3.29, "PBE0-D3(BJ)": 3.31, "r²SCAN-D4": 3.19, "B2GP-PLYP-D3(BJ)": 3.47}, {"member": "e⁻ + ZrCl3(NSi2H6) → ZrCl3 + NSi2H6⁻ (X = NSi2H6, disilylamido)", "note": "ZrCl3(NSi2H6) has 1 further Zr–Si contact at a bonding distance (2.94 Å).", "ωB97M-V": 1.62, "PBE0-D3(BJ)": 1.68, "r²SCAN-D4": 1.59, "B2GP-PLYP-D3(BJ)": 1.93, "CCSD(T)": 1.72}, {"member": "e⁻ + ZrCl3(hmds) → ZrCl3 + hmds⁻ (X = hmds, bis(trimethylsilyl)amido)", "ωB97M-V": 2.03, "PBE0-D3(BJ)": 2.14, "r²SCAN-D4": 1.98, "B2GP-PLYP-D3(BJ)": 2.31}, {"member": "e⁻ + ZrCl3(OMe) → ZrCl3 + OCH3⁻ (X = OMe, methoxo)", "ωB97M-V": 3.48, "PBE0-D3(BJ)": 3.45, "r²SCAN-D4": 3.44, "B2GP-PLYP-D3(BJ)": 3.61, "CCSD(T)": 3.58}, {"member": "e⁻ + ZrCl3(OEt) → ZrCl3 + OEt⁻ (X = OEt, ethoxo)", "ωB97M-V": 3.39, "PBE0-D3(BJ)": 3.37, "r²SCAN-D4": 3.33, "B2GP-PLYP-D3(BJ)": 3.53, "CCSD(T)": 3.49}, {"member": "e⁻ + ZrCl3(OiPr) → ZrCl3 + OiPr⁻ (X = OiPr, isopropoxo)", "ωB97M-V": 3.34, "PBE0-D3(BJ)": 3.33, "r²SCAN-D4": 3.28, "B2GP-PLYP-D3(BJ)": 3.48}, {"member": "e⁻ + ZrCl3(OtBu) → ZrCl3 + OtBu⁻ (X = OtBu, tert-butoxo)", "ωB97M-V": 3.36, "PBE0-D3(BJ)": 3.36, "r²SCAN-D4": 3.3, "B2GP-PLYP-D3(BJ)": 3.51}, {"member": "e⁻ + ZrCl3(OCH2CF3) → ZrCl3 + OCH2CF3⁻ (X = OCH2CF3, 2,2,2-trifluoroethoxo)", "ωB97M-V": 2.5, "PBE0-D3(BJ)": 2.5, "r²SCAN-D4": 2.47, "B2GP-PLYP-D3(BJ)": 2.63}, {"member": "e⁻ + ZrCl3(OPh) → ZrCl3 + OPh⁻ (X = OPh, phenoxo)", "ωB97M-V": 1.99, "PBE0-D3(BJ)": 1.96, "r²SCAN-D4": 1.94, "B2GP-PLYP-D3(BJ)": 2.13}, {"member": "e⁻ + ZrCl3(OSiH3) → ZrCl3 + SiH3O⁻ (X = OSiH3, siloxo)", "ωB97M-V": 2.48, "PBE0-D3(BJ)": 2.49, "r²SCAN-D4": 2.45, "B2GP-PLYP-D3(BJ)": 2.65, "CCSD(T)": 2.56}, {"member": "e⁻ + ZrCl3(OSiMe3) → ZrCl3 + OSiMe3⁻ (X = OSiMe3, trimethylsiloxo)", "ωB97M-V": 2.87, "PBE0-D3(BJ)": 2.92, "r²SCAN-D4": 2.86, "B2GP-PLYP-D3(BJ)": 3.01}, {"member": "e⁻ + ZrCl3(SMe) → ZrCl3 + SMe⁻ (X = SMe, methanethiolato)", "ωB97M-V": 1.72, "PBE0-D3(BJ)": 1.84, "r²SCAN-D4": 1.84, "B2GP-PLYP-D3(BJ)": 1.96, "CCSD(T)": 1.8}, {"member": "e⁻ + ZrCl3(StBu) → ZrCl3 + StBu⁻ (X = StBu, tert-butanethiolato)", "ωB97M-V": 1.54, "PBE0-D3(BJ)": 1.7, "r²SCAN-D4": 1.66, "B2GP-PLYP-D3(BJ)": 1.82}, {"member": "e⁻ + ZrCl3(O2CH) → ZrCl3 + O2CH⁻ (X = O2CH, formato)", "ωB97M-V": 1.79, "PBE0-D3(BJ)": 1.73, "r²SCAN-D4": 1.8, "B2GP-PLYP-D3(BJ)": 1.87, "CCSD(T)": 1.88}, {"member": "e⁻ + ZrCl3(OAc) → ZrCl3 + OAc⁻ (X = OAc, acetato)", "ωB97M-V": 2.13, "PBE0-D3(BJ)": 2.09, "r²SCAN-D4": 2.15, "B2GP-PLYP-D3(BJ)": 2.21, "CCSD(T)": 2.19}, {"member": "e⁻ + ZrCl3(acac) → ZrCl3 + acac⁻ (X = acac, acetylacetonato)", "ωB97M-V": 2.43, "PBE0-D3(BJ)": 2.38, "r²SCAN-D4": 2.4, "B2GP-PLYP-D3(BJ)": 2.57}, {"member": "e⁻ + ZrCl3(hfac) → ZrCl3 + hfac⁻ (X = hfac, hexafluoroacetylacetonato)", "ωB97M-V": 1.06, "PBE0-D3(BJ)": 1.03, "r²SCAN-D4": 1.04, "B2GP-PLYP-D3(BJ)": 1.2}, {"member": "e⁻ + ZrCl3(Me-amd) → ZrCl3 + Me-amd⁻ (X = Me-amd, N,N'-dimethylacetamidinato)", "ωB97M-V": 3.04, "PBE0-D3(BJ)": 3.06, "r²SCAN-D4": 2.97, "B2GP-PLYP-D3(BJ)": 3.24}, {"member": "e⁻ + ZrCl3(dmae) → ZrCl3 + dmae⁻ (X = dmae, 2-dimethylaminoethoxo)", "ωB97M-V": 3.86, "PBE0-D3(BJ)": 3.76, "r²SCAN-D4": 3.7, "B2GP-PLYP-D3(BJ)": 4.06}, {"member": "e⁻ + ZrCl3(dmp) → ZrCl3 + dmp⁻ (X = dmp, 3-dimethylaminopropyl)", "ωB97M-V": 3.74, "PBE0-D3(BJ)": 3.76, "r²SCAN-D4": 3.64, "B2GP-PLYP-D3(BJ)": 3.96}], "agreement": {"margin": 0.05, "all methods": {"on_each_member's_sign": {"agree": 49, "disagree": 0}, "on_each_pair's_order": {"agree": 1096, "disagree": 11, "too_close_to_tell": 69}}, "PBE0-D3(BJ) against ωB97M-V": {"on_each_member's_sign": {"agree": 49, "disagree": 0}, "on_each_pair's_order": {"agree": 1124, "disagree": 3, "too_close_to_tell": 49}, "mean_difference": 0.0482, "mean_absolute_difference_as_percent_of_the_mean_size": 2.7, "mean_absolute_difference_in_changes_between_members_as_percent_of_their_mean_size": 6.7}, "r²SCAN-D4 against ωB97M-V": {"on_each_member's_sign": {"agree": 49, "disagree": 0}, "on_each_pair's_order": {"agree": 1124, "disagree": 5, "too_close_to_tell": 47}, "mean_difference": 0.00306, "mean_absolute_difference_as_percent_of_the_mean_size": 2.8, "mean_absolute_difference_in_changes_between_members_as_percent_of_their_mean_size": 8.2}, "B2GP-PLYP-D3(BJ) against ωB97M-V": {"on_each_member's_sign": {"agree": 49, "disagree": 0}, "on_each_pair's_order": {"agree": 1122, "disagree": 4, "too_close_to_tell": 50}, "mean_difference": 0.179, "mean_absolute_difference_as_percent_of_the_mean_size": 7.5, "mean_absolute_difference_in_changes_between_members_as_percent_of_their_mean_size": 6.6}, "CCSD(T) against ωB97M-V": {"on_each_member's_sign": {"agree": 23, "disagree": 0}, "on_each_pair's_order": {"agree": 248, "disagree": 0, "too_close_to_tell": 5}, "mean_difference": 0.0674, "mean_absolute_difference_as_percent_of_the_mean_size": 3.1, "mean_absolute_difference_in_changes_between_members_as_percent_of_their_mean_size": 3.8}}}, {"quantity": "the threshold at 0 K of dissociative ionisation, in eV", "methods_and_checks": ["A threshold is the least energy that an electron has to bring for the parts at rest, with no barrier or resonance calculated, and a negative one means that the step gives out energy. Single points in PySCF, in a triple-zeta basis with diffuse functions (quadruple zeta for CCSD(T)), on ωB97X-D3(BJ) structures, with a shared spin–orbit shift and, unless the value is vertical, zero-point energy. A member may never have been made. Each ion has the lowest form that any start reached. Other isomers weren't searched for, and may lie lower. The check that follows covers only the members that are marked as within it. On 16 measured thresholds of dissociative ionisation (of halomethanes, three hydrides and three carbonyls), ωB97M-V is off by a mean of 0.25 eV (2.1%), which passes the limit of 3% that was set beforehand, as do its trends."], "members": [{"member": "e⁻ + ZrCpCl3 → ZrCl3⁺ + Cp + 2 e⁻ (X = Cp)", "ωB97M-V": 12.11, "PBE0-D3(BJ)": 11.99, "r²SCAN-D4": 11.81, "B2GP-PLYP-D3(BJ)": 12.27}, {"member": "e⁻ + Zr(allyl)Cl3 → ZrCl3⁺ + allyl + 2 e⁻ (X = allyl, allyl)", "ωB97M-V": 10.62, "PBE0-D3(BJ)": 10.49, "r²SCAN-D4": 10.34, "B2GP-PLYP-D3(BJ)": 10.68, "CCSD(T)": 10.66}, {"member": "e⁻ + ZrHCl3 → ZrCl3⁺ + H + 2 e⁻ (X = H)", "ωB97M-V": 10.8, "PBE0-D3(BJ)": 10.61, "r²SCAN-D4": 10.62, "B2GP-PLYP-D3(BJ)": 10.68, "CCSD(T)": 10.81}, {"member": "e⁻ + ZrMeCl3 → ZrCl3⁺ + CH3 + 2 e⁻ (X = Me)", "ωB97M-V": 10.89, "PBE0-D3(BJ)": 10.76, "r²SCAN-D4": 10.62, "B2GP-PLYP-D3(BJ)": 10.82, "CCSD(T)": 10.88}, {"member": "e⁻ + ZrEtCl3 → ZrCl3⁺ + C2H5 + 2 e⁻ (X = Et)", "ωB97M-V": 10.69, "PBE0-D3(BJ)": 10.56, "r²SCAN-D4": 10.41, "B2GP-PLYP-D3(BJ)": 10.68, "CCSD(T)": 10.73}, {"member": "e⁻ + Zr(iPr)Cl3 → ZrCl3⁺ + iPr + 2 e⁻ (X = iPr, isopropyl)", "ωB97M-V": 10.54, "PBE0-D3(BJ)": 10.41, "r²SCAN-D4": 10.26, "B2GP-PLYP-D3(BJ)": 10.57, "CCSD(T)": 10.63}, {"member": "e⁻ + Zr(tBu)Cl3 → ZrCl3⁺ + tBu + 2 e⁻ (X = tBu, tert-butyl)", "ωB97M-V": 10.5, "PBE0-D3(BJ)": 10.35, "r²SCAN-D4": 10.2, "B2GP-PLYP-D3(BJ)": 10.57}, {"member": "e⁻ + Zr(CH2tBu)Cl3 → ZrCl3⁺ + CH2tBu + 2 e⁻ (X = CH2tBu, neopentyl)", "ωB97M-V": 10.79, "PBE0-D3(BJ)": 10.65, "r²SCAN-D4": 10.49, "B2GP-PLYP-D3(BJ)": 10.79}, {"member": "e⁻ + Zr(CH2SiMe3)Cl3 → ZrCl3⁺ + CH2SiMe3 + 2 e⁻ (X = CH2SiMe3, trimethylsilylmethyl)", "ωB97M-V": 11.05, "PBE0-D3(BJ)": 10.95, "r²SCAN-D4": 10.78, "B2GP-PLYP-D3(BJ)": 11.09}, {"member": "e⁻ + Zr(CH2Ph)Cl3 → ZrCl3⁺ + CH2Ph + 2 e⁻ (X = CH2Ph, benzyl)", "note": "Zr(CH2Ph)Cl3 has 1 further Zr–C contact at a bonding distance (2.49 Å). In the reference determinant of B2GP-PLYP-D3(BJ), CH2Ph is a mixture of spins (⟨S²⟩ is 0.95, against 0.75 for a pure doublet), which makes B2GP-PLYP-D3(BJ) less sure.", "ωB97M-V": 10.59, "PBE0-D3(BJ)": 10.45, "r²SCAN-D4": 10.31, "B2GP-PLYP-D3(BJ)": 10.83}, {"member": "e⁻ + Zr(CF3)Cl3 → ZrCl3⁺ + CF3 + 2 e⁻ (X = CF3, trifluoromethyl)", "ωB97M-V": 10.71, "PBE0-D3(BJ)": 10.47, "r²SCAN-D4": 10.43, "B2GP-PLYP-D3(BJ)": 10.61}, {"member": "e⁻ + Zr(vinyl)Cl3 → ZrCl3⁺ + C2H3 + 2 e⁻ (X = vinyl, vinyl)", "note": "Zr(vinyl)Cl3 has 1 further Zr–C contact at a bonding distance (2.60 Å).", "ωB97M-V": 11.28, "PBE0-D3(BJ)": 11.12, "r²SCAN-D4": 10.99, "B2GP-PLYP-D3(BJ)": 11.29, "CCSD(T)": 11.28}, {"member": "e⁻ + ZrPhCl3 → ZrCl3⁺ + Ph + 2 e⁻ (X = Ph)", "ωB97M-V": 11.3, "PBE0-D3(BJ)": 11.18, "r²SCAN-D4": 11.03, "B2GP-PLYP-D3(BJ)": 11.42}, {"member": "e⁻ + Zr(SiH3)Cl3 → ZrCl3⁺ + SiH3 + 2 e⁻ (X = SiH3, silyl)", "ωB97M-V": 10.22, "PBE0-D3(BJ)": 10.13, "r²SCAN-D4": 10.0, "B2GP-PLYP-D3(BJ)": 10.25, "CCSD(T)": 10.24}, {"member": "e⁻ + Zr(SiMe3)Cl3 → ZrCl3⁺ + SiMe3 + 2 e⁻ (X = SiMe3, trimethylsilyl)", "ωB97M-V": 10.32, "PBE0-D3(BJ)": 10.18, "r²SCAN-D4": 10.03, "B2GP-PLYP-D3(BJ)": 10.36}, {"member": "e⁻ + Zr(SiCl3)Cl3 → ZrCl3⁺ + SiCl3 + 2 e⁻ (X = SiCl3, trichlorosilyl)", "ωB97M-V": 10.34, "PBE0-D3(BJ)": 10.24, "r²SCAN-D4": 10.08, "B2GP-PLYP-D3(BJ)": 10.41}, {"member": "e⁻ + Zr(GeH3)Cl3 → ZrCl3⁺ + GeH3 + 2 e⁻ (X = GeH3, germyl)", "ωB97M-V": 10.15, "PBE0-D3(BJ)": 10.13, "r²SCAN-D4": 10.05, "B2GP-PLYP-D3(BJ)": 10.3, "CCSD(T)": 10.25}, {"member": "e⁻ + ZrFCl3 → ZrCl3⁺ + F + 2 e⁻ (X = F)", "ωB97M-V": 14.36, "PBE0-D3(BJ)": 14.18, "r²SCAN-D4": 14.3, "B2GP-PLYP-D3(BJ)": 14.33, "CCSD(T)": 14.41}, {"member": "e⁻ + ZrCl4 → ZrCl3⁺ + Cl + 2 e⁻ (X = Cl)", "ωB97M-V": 12.74, "PBE0-D3(BJ)": 12.68, "r²SCAN-D4": 12.72, "B2GP-PLYP-D3(BJ)": 12.76, "CCSD(T)": 12.77}, {"member": "e⁻ + ZrCl3Br → ZrCl3⁺ + Br + 2 e⁻ (X = Br)", "ωB97M-V": 11.98, "PBE0-D3(BJ)": 12.02, "r²SCAN-D4": 12.07, "B2GP-PLYP-D3(BJ)": 12.14, "CCSD(T)": 12.08}, {"member": "e⁻ + ZrCl3I → ZrCl3⁺ + I + 2 e⁻ (X = I)", "ωB97M-V": 11.13, "PBE0-D3(BJ)": 11.22, "r²SCAN-D4": 11.21, "B2GP-PLYP-D3(BJ)": 11.39, "CCSD(T)": 11.25}, {"member": "e⁻ + ZrCl3(NCO) → ZrCl3⁺ + NCO + 2 e⁻ (X = NCO, isocyanato)", "ωB97M-V": 12.85, "PBE0-D3(BJ)": 12.81, "r²SCAN-D4": 12.74, "B2GP-PLYP-D3(BJ)": 13.03, "CCSD(T)": 12.95}, {"member": "e⁻ + ZrCl3(NH2) → ZrCl3⁺ + NH2 + 2 e⁻ (X = NH2, amido)", "ωB97M-V": 12.12, "PBE0-D3(BJ)": 11.97, "r²SCAN-D4": 11.89, "B2GP-PLYP-D3(BJ)": 12.1, "CCSD(T)": 12.16}, {"member": "e⁻ + ZrCl3(NHMe) → ZrCl3⁺ + NHMe + 2 e⁻ (X = NHMe, methylamido)", "ωB97M-V": 11.89, "PBE0-D3(BJ)": 11.75, "r²SCAN-D4": 11.65, "B2GP-PLYP-D3(BJ)": 11.95, "CCSD(T)": 11.99}, {"member": "e⁻ + ZrCl3(NHtBu) → ZrCl3⁺ + NHtBu + 2 e⁻ (X = NHtBu, tert-butylamido)", "ωB97M-V": 12.04, "PBE0-D3(BJ)": 11.9, "r²SCAN-D4": 11.77, "B2GP-PLYP-D3(BJ)": 12.13}, {"member": "e⁻ + ZrCl3(NMe2) → ZrCl3⁺ + NMe2 + 2 e⁻ (X = NMe2, dimethylamido)", "ωB97M-V": 11.71, "PBE0-D3(BJ)": 11.58, "r²SCAN-D4": 11.46, "B2GP-PLYP-D3(BJ)": 11.83, "CCSD(T)": 11.87}, {"member": "e⁻ + ZrCl3(NEtMe) → ZrCl3⁺ + NEtMe + 2 e⁻ (X = NEtMe, ethylmethylamido)", "ωB97M-V": 11.72, "PBE0-D3(BJ)": 11.59, "r²SCAN-D4": 11.47, "B2GP-PLYP-D3(BJ)": 11.85}, {"member": "e⁻ + ZrCl3(NEt2) → ZrCl3⁺ + NEt2 + 2 e⁻ (X = NEt2, diethylamido)", "ωB97M-V": 11.72, "PBE0-D3(BJ)": 11.59, "r²SCAN-D4": 11.47, "B2GP-PLYP-D3(BJ)": 11.88}, {"member": "e⁻ + ZrCl3(NiPr2) → ZrCl3⁺ + NiPr2 + 2 e⁻ (X = NiPr2, diisopropylamido)", "ωB97M-V": 11.83, "PBE0-D3(BJ)": 11.69, "r²SCAN-D4": 11.53, "B2GP-PLYP-D3(BJ)": 11.99}, {"member": "e⁻ + ZrCl3(NC4H8) → ZrCl3⁺ + NC4H8 + 2 e⁻ (X = NC4H8, pyrrolidino)", "ωB97M-V": 11.68, "PBE0-D3(BJ)": 11.54, "r²SCAN-D4": 11.41, "B2GP-PLYP-D3(BJ)": 11.83}, {"member": "e⁻ + ZrCl3(NSi2H6) → ZrCl3⁺ + NSi2H6 + 2 e⁻ (X = NSi2H6, disilylamido)", "note": "ZrCl3(NSi2H6) has 1 further Zr–Si contact at a bonding distance (2.94 Å).", "ωB97M-V": 12.48, "PBE0-D3(BJ)": 12.35, "r²SCAN-D4": 12.21, "B2GP-PLYP-D3(BJ)": 12.7, "CCSD(T)": 12.64}, {"member": "e⁻ + ZrCl3(hmds) → ZrCl3⁺ + hmds + 2 e⁻ (X = hmds, bis(trimethylsilyl)amido)", "ωB97M-V": 12.52, "PBE0-D3(BJ)": 12.39, "r²SCAN-D4": 12.2, "B2GP-PLYP-D3(BJ)": 12.76}, {"member": "e⁻ + ZrCl3(OMe) → ZrCl3⁺ + OCH3 + 2 e⁻ (X = OMe, methoxo)", "ωB97M-V": 12.83, "PBE0-D3(BJ)": 12.63, "r²SCAN-D4": 12.6, "B2GP-PLYP-D3(BJ)": 12.94, "CCSD(T)": 13.0}, {"member": "e⁻ + ZrCl3(OEt) → ZrCl3⁺ + OEt + 2 e⁻ (X = OEt, ethoxo)", "note": "OEt keeps 1 imaginary mode, of up to 64i cm⁻¹, which pushing the atoms that way didn't remove.", "ωB97M-V": 12.83, "PBE0-D3(BJ)": 12.64, "r²SCAN-D4": 12.6, "B2GP-PLYP-D3(BJ)": 12.96, "CCSD(T)": 13.03}, {"member": "e⁻ + ZrCl3(OiPr) → ZrCl3⁺ + OiPr + 2 e⁻ (X = OiPr, isopropoxo)", "ωB97M-V": 12.95, "PBE0-D3(BJ)": 12.77, "r²SCAN-D4": 12.72, "B2GP-PLYP-D3(BJ)": 13.08}, {"member": "e⁻ + ZrCl3(OtBu) → ZrCl3⁺ + OtBu + 2 e⁻ (X = OtBu, tert-butoxo)", "ωB97M-V": 13.02, "PBE0-D3(BJ)": 12.83, "r²SCAN-D4": 12.78, "B2GP-PLYP-D3(BJ)": 13.17}, {"member": "e⁻ + ZrCl3(OCH2CF3) → ZrCl3⁺ + OCH2CF3 + 2 e⁻ (X = OCH2CF3, 2,2,2-trifluoroethoxo)", "ωB97M-V": 12.84, "PBE0-D3(BJ)": 12.64, "r²SCAN-D4": 12.61, "B2GP-PLYP-D3(BJ)": 12.95}, {"member": "e⁻ + ZrCl3(OPh) → ZrCl3⁺ + OPh + 2 e⁻ (X = OPh, phenoxo)", "note": "In the reference determinant of B2GP-PLYP-D3(BJ), OPh is a mixture of spins (⟨S²⟩ is 0.97, against 0.75 for a pure doublet), which makes B2GP-PLYP-D3(BJ) less sure.", "ωB97M-V": 12.07, "PBE0-D3(BJ)": 11.93, "r²SCAN-D4": 11.87, "B2GP-PLYP-D3(BJ)": 12.36}, {"member": "e⁻ + ZrCl3(OSiH3) → ZrCl3⁺ + SiH3O + 2 e⁻ (X = OSiH3, siloxo)", "ωB97M-V": 13.54, "PBE0-D3(BJ)": 13.36, "r²SCAN-D4": 13.31, "B2GP-PLYP-D3(BJ)": 13.68, "CCSD(T)": 13.71}, {"member": "e⁻ + ZrCl3(OSiMe3) → ZrCl3⁺ + OSiMe3 + 2 e⁻ (X = OSiMe3, trimethylsiloxo)", "ωB97M-V": 13.65, "PBE0-D3(BJ)": 13.47, "r²SCAN-D4": 13.41, "B2GP-PLYP-D3(BJ)": 13.8}, {"member": "e⁻ + ZrCl3(SMe) → ZrCl3⁺ + SMe + 2 e⁻ (X = SMe, methanethiolato)", "ωB97M-V": 11.4, "PBE0-D3(BJ)": 11.35, "r²SCAN-D4": 11.32, "B2GP-PLYP-D3(BJ)": 11.51, "CCSD(T)": 11.49}, {"member": "e⁻ + ZrCl3(StBu) → ZrCl3⁺ + StBu + 2 e⁻ (X = StBu, tert-butanethiolato)", "ωB97M-V": 11.47, "PBE0-D3(BJ)": 11.43, "r²SCAN-D4": 11.39, "B2GP-PLYP-D3(BJ)": 11.62}, {"member": "e⁻ + ZrCl3(O2CH) → ZrCl3⁺ + O2CH + 2 e⁻ (X = O2CH, formato)", "ωB97M-V": 13.18, "PBE0-D3(BJ)": 12.88, "r²SCAN-D4": 12.77, "B2GP-PLYP-D3(BJ)": 13.31, "CCSD(T)": 13.33}, {"member": "e⁻ + ZrCl3(OAc) → ZrCl3⁺ + OAc + 2 e⁻ (X = OAc, acetato)", "ωB97M-V": 13.25, "PBE0-D3(BJ)": 12.92, "r²SCAN-D4": 12.78, "B2GP-PLYP-D3(BJ)": 13.2, "CCSD(T)": 13.32}, {"member": "e⁻ + ZrCl3(acac) → ZrCl3⁺ + acac + 2 e⁻ (X = acac, acetylacetonato)", "ωB97M-V": 13.03, "PBE0-D3(BJ)": 12.88, "r²SCAN-D4": 12.88, "B2GP-PLYP-D3(BJ)": 13.2}, {"member": "e⁻ + ZrCl3(hfac) → ZrCl3⁺ + hfac + 2 e⁻ (X = hfac, hexafluoroacetylacetonato)", "ωB97M-V": 12.95, "PBE0-D3(BJ)": 12.83, "r²SCAN-D4": 12.83, "B2GP-PLYP-D3(BJ)": 13.19}, {"member": "e⁻ + ZrCl3(Me-amd) → ZrCl3⁺ + Me-amd + 2 e⁻ (X = Me-amd, N,N'-dimethylacetamidinato)", "ωB97M-V": 12.61, "PBE0-D3(BJ)": 12.45, "r²SCAN-D4": 12.31, "B2GP-PLYP-D3(BJ)": 12.84}, {"member": "e⁻ + ZrCl3(dmae) → ZrCl3⁺ + dmae + 2 e⁻ (X = dmae, 2-dimethylaminoethoxo)", "ωB97M-V": 13.49, "PBE0-D3(BJ)": 13.14, "r²SCAN-D4": 12.98, "B2GP-PLYP-D3(BJ)": 13.7}, {"member": "e⁻ + ZrCl3(dmp) → ZrCl3⁺ + dmp + 2 e⁻ (X = dmp, 3-dimethylaminopropyl)", "ωB97M-V": 11.66, "PBE0-D3(BJ)": 11.46, "r²SCAN-D4": 11.28, "B2GP-PLYP-D3(BJ)": 11.73}], "agreement": {"margin": 0.05, "all methods": {"on_each_member's_sign": {"agree": 49, "disagree": 0}, "on_each_pair's_order": {"agree": 1094, "disagree": 23, "too_close_to_tell": 59}}, "PBE0-D3(BJ) against ωB97M-V": {"on_each_member's_sign": {"agree": 49, "disagree": 0}, "on_each_pair's_order": {"agree": 1121, "disagree": 3, "too_close_to_tell": 52}, "mean_difference": -0.141, "mean_absolute_difference_as_percent_of_the_mean_size": 1.2, "mean_absolute_difference_in_changes_between_members_as_percent_of_their_mean_size": 6.4}, "r²SCAN-D4 against ωB97M-V": {"on_each_member's_sign": {"agree": 49, "disagree": 0}, "on_each_pair's_order": {"agree": 1112, "disagree": 13, "too_close_to_tell": 51}, "mean_difference": -0.234, "mean_absolute_difference_as_percent_of_the_mean_size": 2.0, "mean_absolute_difference_in_changes_between_members_as_percent_of_their_mean_size": 9.5}, "B2GP-PLYP-D3(BJ) against ωB97M-V": {"on_each_member's_sign": {"agree": 49, "disagree": 0}, "on_each_pair's_order": {"agree": 1119, "disagree": 7, "too_close_to_tell": 50}, "mean_difference": 0.104, "mean_absolute_difference_as_percent_of_the_mean_size": 1.0, "mean_absolute_difference_in_changes_between_members_as_percent_of_their_mean_size": 8.8}, "CCSD(T) against ωB97M-V": {"on_each_member's_sign": {"agree": 23, "disagree": 0}, "on_each_pair's_order": {"agree": 246, "disagree": 0, "too_close_to_tell": 7}, "mean_difference": 0.087, "mean_absolute_difference_as_percent_of_the_mean_size": 0.7, "mean_absolute_difference_in_changes_between_members_as_percent_of_their_mean_size": 5.2}}}, {"quantity": "the threshold at 0 K of dissociative attachment, with the electron on what remains, in eV", "methods_and_checks": ["A threshold is the least energy that an electron has to bring for the parts at rest, with no barrier or resonance calculated, and a negative one means that the step gives out energy. Single points in PySCF, in a triple-zeta basis with diffuse functions (quadruple zeta for CCSD(T)), on ωB97X-D3(BJ) structures, with a shared spin–orbit shift and, unless the value is vertical, zero-point energy. A member may never have been made. Each ion has the lowest form that any start reached. Other isomers weren't searched for, and may lie lower. Thresholds of attachment aren't checked against measurements."], "members": [{"member": "e⁻ + ZrCpCl3 → ZrCl3⁻ + Cp (X = Cp)", "note": "The methods disagree on the spin of ZrCl3⁻: the triplet is lower in PBE0-D3(BJ), by up to 0.02 eV. The relaxed ZrCl3⁻ is taken as the singlet in every method. In the reference determinant of B2GP-PLYP-D3(BJ), ZrCl3⁻ is a mixture of spins (⟨S²⟩ is 0.62, against 0.00 for a pure singlet), which makes B2GP-PLYP-D3(BJ) less sure.", "ωB97M-V": 2.81, "PBE0-D3(BJ)": 2.89, "r²SCAN-D4": 2.75, "B2GP-PLYP-D3(BJ)": 3.14}, {"member": "e⁻ + Zr(allyl)Cl3 → ZrCl3⁻ + allyl (X = allyl, allyl)", "note": "The methods disagree on the spin of ZrCl3⁻: the triplet is lower in PBE0-D3(BJ), by up to 0.02 eV. The relaxed ZrCl3⁻ is taken as the singlet in every method. In the reference determinant of B2GP-PLYP-D3(BJ), ZrCl3⁻ is a mixture of spins (⟨S²⟩ is 0.62, against 0.00 for a pure singlet), which makes B2GP-PLYP-D3(BJ) less sure.", "ωB97M-V": 1.31, "PBE0-D3(BJ)": 1.39, "r²SCAN-D4": 1.29, "B2GP-PLYP-D3(BJ)": 1.55, "CCSD(T)": 1.33}, {"member": "e⁻ + ZrHCl3 → ZrCl3⁻ + H (X = H)", "note": "The methods disagree on the spin of ZrCl3⁻: the triplet is lower in PBE0-D3(BJ), by up to 0.02 eV. The relaxed ZrCl3⁻ is taken as the singlet in every method. In the reference determinant of B2GP-PLYP-D3(BJ), ZrCl3⁻ is a mixture of spins (⟨S²⟩ is 0.62, against 0.00 for a pure singlet), which makes B2GP-PLYP-D3(BJ) less sure.", "ωB97M-V": 1.49, "PBE0-D3(BJ)": 1.51, "r²SCAN-D4": 1.57, "B2GP-PLYP-D3(BJ)": 1.56, "CCSD(T)": 1.48}, {"member": "e⁻ + ZrMeCl3 → ZrCl3⁻ + CH3 (X = Me)", "note": "The methods disagree on the spin of ZrCl3⁻: the triplet is lower in PBE0-D3(BJ), by up to 0.02 eV. The relaxed ZrCl3⁻ is taken as the singlet in every method. In the reference determinant of B2GP-PLYP-D3(BJ), ZrCl3⁻ is a mixture of spins (⟨S²⟩ is 0.62, against 0.00 for a pure singlet), which makes B2GP-PLYP-D3(BJ) less sure.", "ωB97M-V": 1.58, "PBE0-D3(BJ)": 1.66, "r²SCAN-D4": 1.56, "B2GP-PLYP-D3(BJ)": 1.69, "CCSD(T)": 1.54}, {"member": "e⁻ + ZrEtCl3 → ZrCl3⁻ + C2H5 (X = Et)", "note": "The methods disagree on the spin of ZrCl3⁻: the triplet is lower in PBE0-D3(BJ), by up to 0.02 eV. The relaxed ZrCl3⁻ is taken as the singlet in every method. In the reference determinant of B2GP-PLYP-D3(BJ), ZrCl3⁻ is a mixture of spins (⟨S²⟩ is 0.62, against 0.00 for a pure singlet), which makes B2GP-PLYP-D3(BJ) less sure.", "ωB97M-V": 1.38, "PBE0-D3(BJ)": 1.46, "r²SCAN-D4": 1.36, "B2GP-PLYP-D3(BJ)": 1.55, "CCSD(T)": 1.39}, {"member": "e⁻ + Zr(iPr)Cl3 → ZrCl3⁻ + iPr (X = iPr, isopropyl)", "note": "The methods disagree on the spin of ZrCl3⁻: the triplet is lower in PBE0-D3(BJ), by up to 0.02 eV. The relaxed ZrCl3⁻ is taken as the singlet in every method. In the reference determinant of B2GP-PLYP-D3(BJ), ZrCl3⁻ is a mixture of spins (⟨S²⟩ is 0.62, against 0.00 for a pure singlet), which makes B2GP-PLYP-D3(BJ) less sure.", "ωB97M-V": 1.23, "PBE0-D3(BJ)": 1.31, "r²SCAN-D4": 1.21, "B2GP-PLYP-D3(BJ)": 1.45, "CCSD(T)": 1.3}, {"member": "e⁻ + Zr(tBu)Cl3 → ZrCl3⁻ + tBu (X = tBu, tert-butyl)", "note": "The methods disagree on the spin of ZrCl3⁻: the triplet is lower in PBE0-D3(BJ), by up to 0.02 eV. The relaxed ZrCl3⁻ is taken as the singlet in every method. In the reference determinant of B2GP-PLYP-D3(BJ), ZrCl3⁻ is a mixture of spins (⟨S²⟩ is 0.62, against 0.00 for a pure singlet), which makes B2GP-PLYP-D3(BJ) less sure.", "ωB97M-V": 1.19, "PBE0-D3(BJ)": 1.24, "r²SCAN-D4": 1.14, "B2GP-PLYP-D3(BJ)": 1.45}, {"member": "e⁻ + Zr(CH2tBu)Cl3 → ZrCl3⁻ + CH2tBu (X = CH2tBu, neopentyl)", "note": "The methods disagree on the spin of ZrCl3⁻: the triplet is lower in PBE0-D3(BJ), by up to 0.02 eV. The relaxed ZrCl3⁻ is taken as the singlet in every method. In the reference determinant of B2GP-PLYP-D3(BJ), ZrCl3⁻ is a mixture of spins (⟨S²⟩ is 0.62, against 0.00 for a pure singlet), which makes B2GP-PLYP-D3(BJ) less sure.", "ωB97M-V": 1.48, "PBE0-D3(BJ)": 1.55, "r²SCAN-D4": 1.43, "B2GP-PLYP-D3(BJ)": 1.66}, {"member": "e⁻ + Zr(CH2SiMe3)Cl3 → ZrCl3⁻ + CH2SiMe3 (X = CH2SiMe3, trimethylsilylmethyl)", "note": "The methods disagree on the spin of ZrCl3⁻: the triplet is lower in PBE0-D3(BJ), by up to 0.02 eV. The relaxed ZrCl3⁻ is taken as the singlet in every method. In the reference determinant of B2GP-PLYP-D3(BJ), ZrCl3⁻ is a mixture of spins (⟨S²⟩ is 0.62, against 0.00 for a pure singlet), which makes B2GP-PLYP-D3(BJ) less sure.", "ωB97M-V": 1.75, "PBE0-D3(BJ)": 1.85, "r²SCAN-D4": 1.73, "B2GP-PLYP-D3(BJ)": 1.96}, {"member": "e⁻ + Zr(CH2Ph)Cl3 → ZrCl3⁻ + CH2Ph (X = CH2Ph, benzyl)", "note": "Zr(CH2Ph)Cl3 has 1 further Zr–C contact at a bonding distance (2.49 Å). The methods disagree on the spin of ZrCl3⁻: the triplet is lower in PBE0-D3(BJ), by up to 0.02 eV. The relaxed ZrCl3⁻ is taken as the singlet in every method. In the reference determinant of B2GP-PLYP-D3(BJ), ZrCl3⁻ is a mixture of spins (⟨S²⟩ is 0.62, against 0.00 for a pure singlet), which makes B2GP-PLYP-D3(BJ) less sure. Its own record has more doubts.", "ωB97M-V": 1.29, "PBE0-D3(BJ)": 1.35, "r²SCAN-D4": 1.25, "B2GP-PLYP-D3(BJ)": 1.7}, {"member": "e⁻ + Zr(CF3)Cl3 → ZrCl3⁻ + CF3 (X = CF3, trifluoromethyl)", "note": "The methods disagree on the spin of ZrCl3⁻: the triplet is lower in PBE0-D3(BJ), by up to 0.02 eV. The relaxed ZrCl3⁻ is taken as the singlet in every method. In the reference determinant of B2GP-PLYP-D3(BJ), ZrCl3⁻ is a mixture of spins (⟨S²⟩ is 0.62, against 0.00 for a pure singlet), which makes B2GP-PLYP-D3(BJ) less sure.", "ωB97M-V": 1.41, "PBE0-D3(BJ)": 1.37, "r²SCAN-D4": 1.38, "B2GP-PLYP-D3(BJ)": 1.48}, {"member": "e⁻ + Zr(vinyl)Cl3 → ZrCl3⁻ + C2H3 (X = vinyl, vinyl)", "note": "Zr(vinyl)Cl3 has 1 further Zr–C contact at a bonding distance (2.60 Å). The methods disagree on the spin of ZrCl3⁻: the triplet is lower in PBE0-D3(BJ), by up to 0.02 eV. The relaxed ZrCl3⁻ is taken as the singlet in every method. In the reference determinant of B2GP-PLYP-D3(BJ), ZrCl3⁻ is a mixture of spins (⟨S²⟩ is 0.62, against 0.00 for a pure singlet), which makes B2GP-PLYP-D3(BJ) less sure.", "ωB97M-V": 1.97, "PBE0-D3(BJ)": 2.02, "r²SCAN-D4": 1.94, "B2GP-PLYP-D3(BJ)": 2.16, "CCSD(T)": 1.95}, {"member": "e⁻ + ZrPhCl3 → ZrCl3⁻ + Ph (X = Ph)", "note": "The methods disagree on the spin of ZrCl3⁻: the triplet is lower in PBE0-D3(BJ), by up to 0.02 eV. The relaxed ZrCl3⁻ is taken as the singlet in every method. In the reference determinant of B2GP-PLYP-D3(BJ), ZrCl3⁻ is a mixture of spins (⟨S²⟩ is 0.62, against 0.00 for a pure singlet), which makes B2GP-PLYP-D3(BJ) less sure.", "ωB97M-V": 1.99, "PBE0-D3(BJ)": 2.07, "r²SCAN-D4": 1.97, "B2GP-PLYP-D3(BJ)": 2.3}, {"member": "e⁻ + Zr(SiH3)Cl3 → ZrCl3⁻ + SiH3 (X = SiH3, silyl)", "note": "The methods disagree on the spin of ZrCl3⁻: the triplet is lower in PBE0-D3(BJ), by up to 0.02 eV. The relaxed ZrCl3⁻ is taken as the singlet in every method. In the reference determinant of B2GP-PLYP-D3(BJ), ZrCl3⁻ is a mixture of spins (⟨S²⟩ is 0.62, against 0.00 for a pure singlet), which makes B2GP-PLYP-D3(BJ) less sure.", "ωB97M-V": 0.92, "PBE0-D3(BJ)": 1.03, "r²SCAN-D4": 0.94, "B2GP-PLYP-D3(BJ)": 1.12, "CCSD(T)": 0.91}, {"member": "e⁻ + Zr(SiMe3)Cl3 → ZrCl3⁻ + SiMe3 (X = SiMe3, trimethylsilyl)", "note": "The methods disagree on the spin of ZrCl3⁻: the triplet is lower in PBE0-D3(BJ), by up to 0.02 eV. The relaxed ZrCl3⁻ is taken as the singlet in every method. In the reference determinant of B2GP-PLYP-D3(BJ), ZrCl3⁻ is a mixture of spins (⟨S²⟩ is 0.62, against 0.00 for a pure singlet), which makes B2GP-PLYP-D3(BJ) less sure.", "ωB97M-V": 1.01, "PBE0-D3(BJ)": 1.08, "r²SCAN-D4": 0.98, "B2GP-PLYP-D3(BJ)": 1.23}, {"member": "e⁻ + Zr(SiCl3)Cl3 → ZrCl3⁻ + SiCl3 (X = SiCl3, trichlorosilyl)", "note": "The methods disagree on the spin of ZrCl3⁻: the triplet is lower in PBE0-D3(BJ), by up to 0.02 eV. The relaxed ZrCl3⁻ is taken as the singlet in every method. In the reference determinant of B2GP-PLYP-D3(BJ), ZrCl3⁻ is a mixture of spins (⟨S²⟩ is 0.62, against 0.00 for a pure singlet), which makes B2GP-PLYP-D3(BJ) less sure.", "ωB97M-V": 1.03, "PBE0-D3(BJ)": 1.13, "r²SCAN-D4": 1.03, "B2GP-PLYP-D3(BJ)": 1.28}, {"member": "e⁻ + Zr(GeH3)Cl3 → ZrCl3⁻ + GeH3 (X = GeH3, germyl)", "note": "The methods disagree on the spin of ZrCl3⁻: the triplet is lower in PBE0-D3(BJ), by up to 0.02 eV. The relaxed ZrCl3⁻ is taken as the singlet in every method. In the reference determinant of B2GP-PLYP-D3(BJ), ZrCl3⁻ is a mixture of spins (⟨S²⟩ is 0.62, against 0.00 for a pure singlet), which makes B2GP-PLYP-D3(BJ) less sure.", "ωB97M-V": 0.85, "PBE0-D3(BJ)": 1.03, "r²SCAN-D4": 0.99, "B2GP-PLYP-D3(BJ)": 1.18, "CCSD(T)": 0.91}, {"member": "e⁻ + ZrFCl3 → ZrCl3⁻ + F (X = F)", "note": "The methods disagree on the spin of ZrCl3⁻: the triplet is lower in PBE0-D3(BJ), by up to 0.02 eV. The relaxed ZrCl3⁻ is taken as the singlet in every method. In the reference determinant of B2GP-PLYP-D3(BJ), ZrCl3⁻ is a mixture of spins (⟨S²⟩ is 0.62, against 0.00 for a pure singlet), which makes B2GP-PLYP-D3(BJ) less sure.", "ωB97M-V": 5.06, "PBE0-D3(BJ)": 5.08, "r²SCAN-D4": 5.25, "B2GP-PLYP-D3(BJ)": 5.2, "CCSD(T)": 5.07}, {"member": "e⁻ + ZrCl4 → ZrCl3⁻ + Cl (X = Cl)", "note": "The methods disagree on the spin of ZrCl3⁻: the triplet is lower in PBE0-D3(BJ), by up to 0.02 eV. The relaxed ZrCl3⁻ is taken as the singlet in every method. In the reference determinant of B2GP-PLYP-D3(BJ), ZrCl3⁻ is a mixture of spins (⟨S²⟩ is 0.62, against 0.00 for a pure singlet), which makes B2GP-PLYP-D3(BJ) less sure.", "ωB97M-V": 3.44, "PBE0-D3(BJ)": 3.57, "r²SCAN-D4": 3.66, "B2GP-PLYP-D3(BJ)": 3.63, "CCSD(T)": 3.43}, {"member": "e⁻ + ZrCl3Br → ZrCl3⁻ + Br (X = Br)", "note": "The methods disagree on the spin of ZrCl3⁻: the triplet is lower in PBE0-D3(BJ), by up to 0.02 eV. The relaxed ZrCl3⁻ is taken as the singlet in every method. In the reference determinant of B2GP-PLYP-D3(BJ), ZrCl3⁻ is a mixture of spins (⟨S²⟩ is 0.62, against 0.00 for a pure singlet), which makes B2GP-PLYP-D3(BJ) less sure.", "ωB97M-V": 2.67, "PBE0-D3(BJ)": 2.92, "r²SCAN-D4": 3.01, "B2GP-PLYP-D3(BJ)": 3.01, "CCSD(T)": 2.75}, {"member": "e⁻ + ZrCl3I → ZrCl3⁻ + I (X = I)", "note": "The methods disagree on the spin of ZrCl3⁻: the triplet is lower in PBE0-D3(BJ), by up to 0.02 eV. The relaxed ZrCl3⁻ is taken as the singlet in every method. In the reference determinant of B2GP-PLYP-D3(BJ), ZrCl3⁻ is a mixture of spins (⟨S²⟩ is 0.62, against 0.00 for a pure singlet), which makes B2GP-PLYP-D3(BJ) less sure.", "ωB97M-V": 1.83, "PBE0-D3(BJ)": 2.12, "r²SCAN-D4": 2.16, "B2GP-PLYP-D3(BJ)": 2.26, "CCSD(T)": 1.91}, {"member": "e⁻ + ZrCl3(NCO) → ZrCl3⁻ + NCO (X = NCO, isocyanato)", "note": "The methods disagree on the spin of ZrCl3⁻: the triplet is lower in PBE0-D3(BJ), by up to 0.02 eV. The relaxed ZrCl3⁻ is taken as the singlet in every method. In the reference determinant of B2GP-PLYP-D3(BJ), ZrCl3⁻ is a mixture of spins (⟨S²⟩ is 0.62, against 0.00 for a pure singlet), which makes B2GP-PLYP-D3(BJ) less sure.", "ωB97M-V": 3.54, "PBE0-D3(BJ)": 3.71, "r²SCAN-D4": 3.68, "B2GP-PLYP-D3(BJ)": 3.91, "CCSD(T)": 3.61}, {"member": "e⁻ + ZrCl3(NH2) → ZrCl3⁻ + NH2 (X = NH2, amido)", "note": "The methods disagree on the spin of ZrCl3⁻: the triplet is lower in PBE0-D3(BJ), by up to 0.02 eV. The relaxed ZrCl3⁻ is taken as the singlet in every method. In the reference determinant of B2GP-PLYP-D3(BJ), ZrCl3⁻ is a mixture of spins (⟨S²⟩ is 0.62, against 0.00 for a pure singlet), which makes B2GP-PLYP-D3(BJ) less sure.", "ωB97M-V": 2.81, "PBE0-D3(BJ)": 2.87, "r²SCAN-D4": 2.84, "B2GP-PLYP-D3(BJ)": 2.98, "CCSD(T)": 2.82}, {"member": "e⁻ + ZrCl3(NHMe) → ZrCl3⁻ + NHMe (X = NHMe, methylamido)", "note": "The methods disagree on the spin of ZrCl3⁻: the triplet is lower in PBE0-D3(BJ), by up to 0.02 eV. The relaxed ZrCl3⁻ is taken as the singlet in every method. In the reference determinant of B2GP-PLYP-D3(BJ), ZrCl3⁻ is a mixture of spins (⟨S²⟩ is 0.62, against 0.00 for a pure singlet), which makes B2GP-PLYP-D3(BJ) less sure.", "ωB97M-V": 2.59, "PBE0-D3(BJ)": 2.65, "r²SCAN-D4": 2.59, "B2GP-PLYP-D3(BJ)": 2.83, "CCSD(T)": 2.66}, {"member": "e⁻ + ZrCl3(NHtBu) → ZrCl3⁻ + NHtBu (X = NHtBu, tert-butylamido)", "note": "The methods disagree on the spin of ZrCl3⁻: the triplet is lower in PBE0-D3(BJ), by up to 0.02 eV. The relaxed ZrCl3⁻ is taken as the singlet in every method. In the reference determinant of B2GP-PLYP-D3(BJ), ZrCl3⁻ is a mixture of spins (⟨S²⟩ is 0.62, against 0.00 for a pure singlet), which makes B2GP-PLYP-D3(BJ) less sure.", "ωB97M-V": 2.73, "PBE0-D3(BJ)": 2.79, "r²SCAN-D4": 2.72, "B2GP-PLYP-D3(BJ)": 3.0}, {"member": "e⁻ + ZrCl3(NMe2) → ZrCl3⁻ + NMe2 (X = NMe2, dimethylamido)", "note": "The methods disagree on the spin of ZrCl3⁻: the triplet is lower in PBE0-D3(BJ), by up to 0.02 eV. The relaxed ZrCl3⁻ is taken as the singlet in every method. In the reference determinant of B2GP-PLYP-D3(BJ), ZrCl3⁻ is a mixture of spins (⟨S²⟩ is 0.62, against 0.00 for a pure singlet), which makes B2GP-PLYP-D3(BJ) less sure.", "ωB97M-V": 2.4, "PBE0-D3(BJ)": 2.48, "r²SCAN-D4": 2.41, "B2GP-PLYP-D3(BJ)": 2.7, "CCSD(T)": 2.53}, {"member": "e⁻ + ZrCl3(NEtMe) → ZrCl3⁻ + NEtMe (X = NEtMe, ethylmethylamido)", "note": "The methods disagree on the spin of ZrCl3⁻: the triplet is lower in PBE0-D3(BJ), by up to 0.02 eV. The relaxed ZrCl3⁻ is taken as the singlet in every method. In the reference determinant of B2GP-PLYP-D3(BJ), ZrCl3⁻ is a mixture of spins (⟨S²⟩ is 0.62, against 0.00 for a pure singlet), which makes B2GP-PLYP-D3(BJ) less sure.", "ωB97M-V": 2.41, "PBE0-D3(BJ)": 2.49, "r²SCAN-D4": 2.42, "B2GP-PLYP-D3(BJ)": 2.73}, {"member": "e⁻ + ZrCl3(NEt2) → ZrCl3⁻ + NEt2 (X = NEt2, diethylamido)", "note": "The methods disagree on the spin of ZrCl3⁻: the triplet is lower in PBE0-D3(BJ), by up to 0.02 eV. The relaxed ZrCl3⁻ is taken as the singlet in every method. In the reference determinant of B2GP-PLYP-D3(BJ), ZrCl3⁻ is a mixture of spins (⟨S²⟩ is 0.62, against 0.00 for a pure singlet), which makes B2GP-PLYP-D3(BJ) less sure.", "ωB97M-V": 2.42, "PBE0-D3(BJ)": 2.49, "r²SCAN-D4": 2.41, "B2GP-PLYP-D3(BJ)": 2.75}, {"member": "e⁻ + ZrCl3(NiPr2) → ZrCl3⁻ + NiPr2 (X = NiPr2, diisopropylamido)", "note": "The methods disagree on the spin of ZrCl3⁻: the triplet is lower in PBE0-D3(BJ), by up to 0.02 eV. The relaxed ZrCl3⁻ is taken as the singlet in every method. In the reference determinant of B2GP-PLYP-D3(BJ), ZrCl3⁻ is a mixture of spins (⟨S²⟩ is 0.62, against 0.00 for a pure singlet), which makes B2GP-PLYP-D3(BJ) less sure.", "ωB97M-V": 2.52, "PBE0-D3(BJ)": 2.59, "r²SCAN-D4": 2.48, "B2GP-PLYP-D3(BJ)": 2.86}, {"member": "e⁻ + ZrCl3(NC4H8) → ZrCl3⁻ + NC4H8 (X = NC4H8, pyrrolidino)", "note": "The methods disagree on the spin of ZrCl3⁻: the triplet is lower in PBE0-D3(BJ), by up to 0.02 eV. The relaxed ZrCl3⁻ is taken as the singlet in every method. In the reference determinant of B2GP-PLYP-D3(BJ), ZrCl3⁻ is a mixture of spins (⟨S²⟩ is 0.62, against 0.00 for a pure singlet), which makes B2GP-PLYP-D3(BJ) less sure.", "ωB97M-V": 2.37, "PBE0-D3(BJ)": 2.44, "r²SCAN-D4": 2.36, "B2GP-PLYP-D3(BJ)": 2.7}, {"member": "e⁻ + ZrCl3(NSi2H6) → ZrCl3⁻ + NSi2H6 (X = NSi2H6, disilylamido)", "note": "ZrCl3(NSi2H6) has 1 further Zr–Si contact at a bonding distance (2.94 Å). The methods disagree on the spin of ZrCl3⁻: the triplet is lower in PBE0-D3(BJ), by up to 0.02 eV. The relaxed ZrCl3⁻ is taken as the singlet in every method. In the reference determinant of B2GP-PLYP-D3(BJ), ZrCl3⁻ is a mixture of spins (⟨S²⟩ is 0.62, against 0.00 for a pure singlet), which makes B2GP-PLYP-D3(BJ) less sure.", "ωB97M-V": 3.17, "PBE0-D3(BJ)": 3.25, "r²SCAN-D4": 3.15, "B2GP-PLYP-D3(BJ)": 3.57, "CCSD(T)": 3.31}, {"member": "e⁻ + ZrCl3(hmds) → ZrCl3⁻ + hmds (X = hmds, bis(trimethylsilyl)amido)", "note": "The methods disagree on the spin of ZrCl3⁻: the triplet is lower in PBE0-D3(BJ), by up to 0.02 eV. The relaxed ZrCl3⁻ is taken as the singlet in every method. In the reference determinant of B2GP-PLYP-D3(BJ), ZrCl3⁻ is a mixture of spins (⟨S²⟩ is 0.62, against 0.00 for a pure singlet), which makes B2GP-PLYP-D3(BJ) less sure.", "ωB97M-V": 3.21, "PBE0-D3(BJ)": 3.29, "r²SCAN-D4": 3.15, "B2GP-PLYP-D3(BJ)": 3.64}, {"member": "e⁻ + ZrCl3(OMe) → ZrCl3⁻ + OCH3 (X = OMe, methoxo)", "note": "The methods disagree on the spin of ZrCl3⁻: the triplet is lower in PBE0-D3(BJ), by up to 0.02 eV. The relaxed ZrCl3⁻ is taken as the singlet in every method. In the reference determinant of B2GP-PLYP-D3(BJ), ZrCl3⁻ is a mixture of spins (⟨S²⟩ is 0.62, against 0.00 for a pure singlet), which makes B2GP-PLYP-D3(BJ) less sure.", "ωB97M-V": 3.52, "PBE0-D3(BJ)": 3.53, "r²SCAN-D4": 3.54, "B2GP-PLYP-D3(BJ)": 3.81, "CCSD(T)": 3.67}, {"member": "e⁻ + ZrCl3(OEt) → ZrCl3⁻ + OEt (X = OEt, ethoxo)", "note": "The methods disagree on the spin of ZrCl3⁻: the triplet is lower in PBE0-D3(BJ), by up to 0.02 eV. The relaxed ZrCl3⁻ is taken as the singlet in every method. In the reference determinant of B2GP-PLYP-D3(BJ), ZrCl3⁻ is a mixture of spins (⟨S²⟩ is 0.62, against 0.00 for a pure singlet), which makes B2GP-PLYP-D3(BJ) less sure. Its own record has more doubts.", "ωB97M-V": 3.52, "PBE0-D3(BJ)": 3.54, "r²SCAN-D4": 3.54, "B2GP-PLYP-D3(BJ)": 3.84, "CCSD(T)": 3.69}, {"member": "e⁻ + ZrCl3(OiPr) → ZrCl3⁻ + OiPr (X = OiPr, isopropoxo)", "note": "The methods disagree on the spin of ZrCl3⁻: the triplet is lower in PBE0-D3(BJ), by up to 0.02 eV. The relaxed ZrCl3⁻ is taken as the singlet in every method. In the reference determinant of B2GP-PLYP-D3(BJ), ZrCl3⁻ is a mixture of spins (⟨S²⟩ is 0.62, against 0.00 for a pure singlet), which makes B2GP-PLYP-D3(BJ) less sure.", "ωB97M-V": 3.64, "PBE0-D3(BJ)": 3.67, "r²SCAN-D4": 3.66, "B2GP-PLYP-D3(BJ)": 3.96}, {"member": "e⁻ + ZrCl3(OtBu) → ZrCl3⁻ + OtBu (X = OtBu, tert-butoxo)", "note": "The methods disagree on the spin of ZrCl3⁻: the triplet is lower in PBE0-D3(BJ), by up to 0.02 eV. The relaxed ZrCl3⁻ is taken as the singlet in every method. In the reference determinant of B2GP-PLYP-D3(BJ), ZrCl3⁻ is a mixture of spins (⟨S²⟩ is 0.62, against 0.00 for a pure singlet), which makes B2GP-PLYP-D3(BJ) less sure.", "ωB97M-V": 3.71, "PBE0-D3(BJ)": 3.73, "r²SCAN-D4": 3.73, "B2GP-PLYP-D3(BJ)": 4.04}, {"member": "e⁻ + ZrCl3(OCH2CF3) → ZrCl3⁻ + OCH2CF3 (X = OCH2CF3, 2,2,2-trifluoroethoxo)", "note": "The methods disagree on the spin of ZrCl3⁻: the triplet is lower in PBE0-D3(BJ), by up to 0.02 eV. The relaxed ZrCl3⁻ is taken as the singlet in every method. In the reference determinant of B2GP-PLYP-D3(BJ), ZrCl3⁻ is a mixture of spins (⟨S²⟩ is 0.62, against 0.00 for a pure singlet), which makes B2GP-PLYP-D3(BJ) less sure.", "ωB97M-V": 3.53, "PBE0-D3(BJ)": 3.54, "r²SCAN-D4": 3.55, "B2GP-PLYP-D3(BJ)": 3.82}, {"member": "e⁻ + ZrCl3(OPh) → ZrCl3⁻ + OPh (X = OPh, phenoxo)", "note": "The methods disagree on the spin of ZrCl3⁻: the triplet is lower in PBE0-D3(BJ), by up to 0.02 eV. The relaxed ZrCl3⁻ is taken as the singlet in every method. In the reference determinant of B2GP-PLYP-D3(BJ), ZrCl3⁻ is a mixture of spins (⟨S²⟩ is 0.62, against 0.00 for a pure singlet), which makes B2GP-PLYP-D3(BJ) less sure. Its own record has more doubts.", "ωB97M-V": 2.76, "PBE0-D3(BJ)": 2.83, "r²SCAN-D4": 2.81, "B2GP-PLYP-D3(BJ)": 3.23}, {"member": "e⁻ + ZrCl3(OSiH3) → ZrCl3⁻ + SiH3O (X = OSiH3, siloxo)", "note": "The methods disagree on the spin of ZrCl3⁻: the triplet is lower in PBE0-D3(BJ), by up to 0.02 eV. The relaxed ZrCl3⁻ is taken as the singlet in every method. In the reference determinant of B2GP-PLYP-D3(BJ), ZrCl3⁻ is a mixture of spins (⟨S²⟩ is 0.62, against 0.00 for a pure singlet), which makes B2GP-PLYP-D3(BJ) less sure.", "ωB97M-V": 4.23, "PBE0-D3(BJ)": 4.25, "r²SCAN-D4": 4.25, "B2GP-PLYP-D3(BJ)": 4.55, "CCSD(T)": 4.37}, {"member": "e⁻ + ZrCl3(OSiMe3) → ZrCl3⁻ + OSiMe3 (X = OSiMe3, trimethylsiloxo)", "note": "The methods disagree on the spin of ZrCl3⁻: the triplet is lower in PBE0-D3(BJ), by up to 0.02 eV. The relaxed ZrCl3⁻ is taken as the singlet in every method. In the reference determinant of B2GP-PLYP-D3(BJ), ZrCl3⁻ is a mixture of spins (⟨S²⟩ is 0.62, against 0.00 for a pure singlet), which makes B2GP-PLYP-D3(BJ) less sure.", "ωB97M-V": 4.34, "PBE0-D3(BJ)": 4.37, "r²SCAN-D4": 4.35, "B2GP-PLYP-D3(BJ)": 4.67}, {"member": "e⁻ + ZrCl3(SMe) → ZrCl3⁻ + SMe (X = SMe, methanethiolato)", "note": "The methods disagree on the spin of ZrCl3⁻: the triplet is lower in PBE0-D3(BJ), by up to 0.02 eV. The relaxed ZrCl3⁻ is taken as the singlet in every method. In the reference determinant of B2GP-PLYP-D3(BJ), ZrCl3⁻ is a mixture of spins (⟨S²⟩ is 0.62, against 0.00 for a pure singlet), which makes B2GP-PLYP-D3(BJ) less sure.", "ωB97M-V": 2.09, "PBE0-D3(BJ)": 2.24, "r²SCAN-D4": 2.26, "B2GP-PLYP-D3(BJ)": 2.38, "CCSD(T)": 2.15}, {"member": "e⁻ + ZrCl3(StBu) → ZrCl3⁻ + StBu (X = StBu, tert-butanethiolato)", "note": "The methods disagree on the spin of ZrCl3⁻: the triplet is lower in PBE0-D3(BJ), by up to 0.02 eV. The relaxed ZrCl3⁻ is taken as the singlet in every method. In the reference determinant of B2GP-PLYP-D3(BJ), ZrCl3⁻ is a mixture of spins (⟨S²⟩ is 0.62, against 0.00 for a pure singlet), which makes B2GP-PLYP-D3(BJ) less sure.", "ωB97M-V": 2.17, "PBE0-D3(BJ)": 2.33, "r²SCAN-D4": 2.33, "B2GP-PLYP-D3(BJ)": 2.49}, {"member": "e⁻ + ZrCl3(O2CH) → ZrCl3⁻ + O2CH (X = O2CH, formato)", "note": "The methods disagree on the spin of ZrCl3⁻: the triplet is lower in PBE0-D3(BJ), by up to 0.02 eV. The relaxed ZrCl3⁻ is taken as the singlet in every method. In the reference determinant of B2GP-PLYP-D3(BJ), ZrCl3⁻ is a mixture of spins (⟨S²⟩ is 0.62, against 0.00 for a pure singlet), which makes B2GP-PLYP-D3(BJ) less sure.", "ωB97M-V": 3.87, "PBE0-D3(BJ)": 3.78, "r²SCAN-D4": 3.72, "B2GP-PLYP-D3(BJ)": 4.18, "CCSD(T)": 4.0}, {"member": "e⁻ + ZrCl3(OAc) → ZrCl3⁻ + OAc (X = OAc, acetato)", "note": "The methods disagree on the spin of ZrCl3⁻: the triplet is lower in PBE0-D3(BJ), by up to 0.02 eV. The relaxed ZrCl3⁻ is taken as the singlet in every method. In the reference determinant of B2GP-PLYP-D3(BJ), ZrCl3⁻ is a mixture of spins (⟨S²⟩ is 0.62, against 0.00 for a pure singlet), which makes B2GP-PLYP-D3(BJ) less sure.", "ωB97M-V": 3.94, "PBE0-D3(BJ)": 3.82, "r²SCAN-D4": 3.73, "B2GP-PLYP-D3(BJ)": 4.07, "CCSD(T)": 3.99}, {"member": "e⁻ + ZrCl3(acac) → ZrCl3⁻ + acac (X = acac, acetylacetonato)", "note": "The methods disagree on the spin of ZrCl3⁻: the triplet is lower in PBE0-D3(BJ), by up to 0.02 eV. The relaxed ZrCl3⁻ is taken as the singlet in every method. In the reference determinant of B2GP-PLYP-D3(BJ), ZrCl3⁻ is a mixture of spins (⟨S²⟩ is 0.62, against 0.00 for a pure singlet), which makes B2GP-PLYP-D3(BJ) less sure.", "ωB97M-V": 3.72, "PBE0-D3(BJ)": 3.78, "r²SCAN-D4": 3.82, "B2GP-PLYP-D3(BJ)": 4.08}, {"member": "e⁻ + ZrCl3(hfac) → ZrCl3⁻ + hfac (X = hfac, hexafluoroacetylacetonato)", "note": "The methods disagree on the spin of ZrCl3⁻: the triplet is lower in PBE0-D3(BJ), by up to 0.02 eV. The relaxed ZrCl3⁻ is taken as the singlet in every method. In the reference determinant of B2GP-PLYP-D3(BJ), ZrCl3⁻ is a mixture of spins (⟨S²⟩ is 0.62, against 0.00 for a pure singlet), which makes B2GP-PLYP-D3(BJ) less sure.", "ωB97M-V": 3.64, "PBE0-D3(BJ)": 3.72, "r²SCAN-D4": 3.77, "B2GP-PLYP-D3(BJ)": 4.07}, {"member": "e⁻ + ZrCl3(Me-amd) → ZrCl3⁻ + Me-amd (X = Me-amd, N,N'-dimethylacetamidinato)", "note": "The methods disagree on the spin of ZrCl3⁻: the triplet is lower in PBE0-D3(BJ), by up to 0.02 eV. The relaxed ZrCl3⁻ is taken as the singlet in every method. In the reference determinant of B2GP-PLYP-D3(BJ), ZrCl3⁻ is a mixture of spins (⟨S²⟩ is 0.62, against 0.00 for a pure singlet), which makes B2GP-PLYP-D3(BJ) less sure.", "ωB97M-V": 3.31, "PBE0-D3(BJ)": 3.34, "r²SCAN-D4": 3.26, "B2GP-PLYP-D3(BJ)": 3.71}, {"member": "e⁻ + ZrCl3(dmae) → ZrCl3⁻ + dmae (X = dmae, 2-dimethylaminoethoxo)", "note": "The methods disagree on the spin of ZrCl3⁻: the triplet is lower in PBE0-D3(BJ), by up to 0.02 eV. The relaxed ZrCl3⁻ is taken as the singlet in every method. In the reference determinant of B2GP-PLYP-D3(BJ), ZrCl3⁻ is a mixture of spins (⟨S²⟩ is 0.62, against 0.00 for a pure singlet), which makes B2GP-PLYP-D3(BJ) less sure.", "ωB97M-V": 4.18, "PBE0-D3(BJ)": 4.04, "r²SCAN-D4": 3.92, "B2GP-PLYP-D3(BJ)": 4.58}, {"member": "e⁻ + ZrCl3(dmp) → ZrCl3⁻ + dmp (X = dmp, 3-dimethylaminopropyl)", "note": "The methods disagree on the spin of ZrCl3⁻: the triplet is lower in PBE0-D3(BJ), by up to 0.02 eV. The relaxed ZrCl3⁻ is taken as the singlet in every method. In the reference determinant of B2GP-PLYP-D3(BJ), ZrCl3⁻ is a mixture of spins (⟨S²⟩ is 0.62, against 0.00 for a pure singlet), which makes B2GP-PLYP-D3(BJ) less sure.", "ωB97M-V": 2.35, "PBE0-D3(BJ)": 2.35, "r²SCAN-D4": 2.23, "B2GP-PLYP-D3(BJ)": 2.6}], "agreement": {"margin": 0.05, "all methods": {"on_each_member's_sign": {"agree": 49, "disagree": 0}, "on_each_pair's_order": {"agree": 1094, "disagree": 24, "too_close_to_tell": 58}}, "PBE0-D3(BJ) against ωB97M-V": {"on_each_member's_sign": {"agree": 49, "disagree": 0}, "on_each_pair's_order": {"agree": 1122, "disagree": 3, "too_close_to_tell": 51}, "mean_difference": 0.0645, "mean_absolute_difference_as_percent_of_the_mean_size": 3.1, "mean_absolute_difference_in_changes_between_members_as_percent_of_their_mean_size": 6.2}, "r²SCAN-D4 against ωB97M-V": {"on_each_member's_sign": {"agree": 49, "disagree": 0}, "on_each_pair's_order": {"agree": 1113, "disagree": 12, "too_close_to_tell": 51}, "mean_difference": 0.0184, "mean_absolute_difference_as_percent_of_the_mean_size": 2.8, "mean_absolute_difference_in_changes_between_members_as_percent_of_their_mean_size": 9.3}, "B2GP-PLYP-D3(BJ) against ωB97M-V": {"on_each_member's_sign": {"agree": 49, "disagree": 0}, "on_each_pair's_order": {"agree": 1119, "disagree": 8, "too_close_to_tell": 49}, "mean_difference": 0.284, "mean_absolute_difference_as_percent_of_the_mean_size": 11.0, "mean_absolute_difference_in_changes_between_members_as_percent_of_their_mean_size": 8.8}, "CCSD(T) against ωB97M-V": {"on_each_member's_sign": {"agree": 23, "disagree": 0}, "on_each_pair's_order": {"agree": 246, "disagree": 0, "too_close_to_tell": 7}, "mean_difference": 0.0591, "mean_absolute_difference_as_percent_of_the_mean_size": 2.6, "mean_absolute_difference_in_changes_between_members_as_percent_of_their_mean_size": 5.3}}}]}